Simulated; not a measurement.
{"material": "amorphous La₀.₉Hf₀.₁O₁.₅₅ on SiGe", "family": "amorphous insulators on silicon, germanium and other cubic channels", "design": {"channel": "SiGe", "host": "La", "guest": "Hf", "share": 0.1, "nitrogen": 0}, "what": "one cell of amorphous La₀.₉Hf₀.₁O₁.₅₅", "formula": "Hf4La32O56", "method": "Quenched from the melt with the learned potential PET-MAD, which also gave the vibrations, and relaxed with its cell in r²SCAN (our DFT code). The gap with vibrations is from one snapshot, so its difference from the gap at rest is noisy. A gap is at Γ. It passes over one filled level for every 20 anions, and up to as many empty ones that are spread over fewer than ten atoms. The optical permittivity is from r²SCAN in VASP.", "check_against_measurements": {"summary": "This method failed its check, against internal photoemission from one group on 12 channels and photoemission from seven groups on silicon. Between channels, a change in the insulator's conduction edge over the channel's valence edge was 0.68 eV off (root mean square), where 0.5 was allowed and predicting no change gives 0.70. A change of insulator was 0.69 eV off for electrons, against 0.64, and 0.87 for holes, against 0.92. Without silica, both were about twice as far off as predicting no change. Against internal photoemission, the conduction edges of insulators other than silica lay 0.5 eV too low on silicon, on average, and 0.5 eV too high on germanium. Barriers for holes were 0.7 eV too high on average, and Al₂O₃'s and HfO₂'s on silicon 0.9 to 2.3 eV too high. Nine of the alloy channels weren't compared, SiGe among them. The channel's gap, which the barrier for electrons subtracts, is unchecked, as are the density, the permittivity and the bonds.", "properties": {}}, "caveats": ["By our own rule, a cell is partly crystallised if its cations' strongest Bragg peak is over half a perfect crystal's. Glassy ones have 0.15 to 0.4 of it, and some lie between.", "The hybrid's gaps of these glasses can miss those of real films by about 2 eV either way. Silica's is 9.9 eV against a measured 8.9 (Afanas'ev and Stesmans, 2000)."], "quench_ps": 14.1, "partly_crystallised": false, "density_g_cm3": 6.274, "optical_permittivity_zz": 4.111, "gap_ev": {"r2scan": 3.623, "hse06": 4.635, "dielectric_dependent_pbe0": 5.318, "dielectric_dependent_pbe0_with_vibrations": 4.489}, "cations": {"Hf": {"anions_around": 6.0, "median_bond_angstrom": 2.095}, "La": {"anions_around": 6.25, "median_bond_angstrom": 2.443}}, "largest_force_left_ev_angstrom": 0.041, "structure_from_learned_potential": {"lattice_angstrom": [[11.667, 0.0, 0.0], [0.0, 11.667, 0.0], [0.0, 0.0, 11.667]], "sites_fractional": [["O", 0.567, 0.1244, 0.6597], ["La", 0.9326, 0.3352, 0.5523], ["O", 0.5851, 0.883, 0.6472], ["O", 0.7521, 0.7042, 0.7132], ["O", 0.042, 0.8864, 0.2147], ["O", 0.8409, 0.492, 0.1432], ["O", 0.6538, 0.684, 0.147], ["La", 0.0667, 0.6461, 0.3944], ["La", 0.7566, 0.1761, 0.3414], ["La", 0.2047, 0.7804, 0.6287], ["O", 0.1656, 0.3797, 0.8806], ["O", 0.6138, 0.0291, 0.4233], ["La", 0.1043, 0.562, 0.825], ["Hf", 0.4615, 0.3924, 0.2729], ["O", 0.3903, 0.7279, 0.1035], ["O", 0.527, 0.6359, 0.6226], ["O", 0.3068, 0.165, 0.9079], ["La", 0.4532, 0.0542, 0.0155], ["O", 0.442, 0.9295, 0.8499], ["La", 0.2348, 0.2421, 0.7346], ["La", 0.727, 0.5626, 0.2974], ["O", 0.562, 0.2711, 0.3607], ["O", 0.7672, 0.0089, 0.749], ["O", 0.9895, 0.0728, 0.9996], ["O", 0.7717, 0.9754, 0.2306], ["La", 0.1395, 0.0643, 0.4969], ["O", 0.118, 0.2545, 0.5578], ["O", 0.506, 0.6839, 0.9108], ["La", 0.6235, 0.8339, 0.8637], ["O", 0.6332, 0.3832, 0.7095], ["La", 0.238, 0.3994, 0.4762], ["La", 0.7066, 0.2017, 0.7842], ["La", 0.4587, 0.525, 0.7829], ["O", 0.2881, 0.6447, 0.7751], ["O", 0.2857, 0.3898, 0.2649], ["O", 0.8214, 0.3688, 0.3787], ["La", 0.7038, 0.3406, 0.0584], ["O", 0.0488, 0.4461, 0.4236], ["Hf", 0.5261, 0.5919, 0.0704], ["O", 0.9301, 0.5894, 0.9117], ["O", 0.6253, 0.4977, 0.9495], ["Hf", 0.693, 0.02, 0.5798], ["O", 0.3873, 0.4861, 0.0174], ["O", 0.6207, 0.7176, 0.4092], ["La", 0.9977, 0.2741, 0.9377], ["O", 0.2246, 0.5981, 0.5238], ["La", 0.135, 0.0029, 0.8773], ["O", 0.6109, 0.9259, 0.04], ["O", 0.4373, 0.2357, 0.1625], ["O", 0.9489, 0.4674, 0.6934], ["O", 0.8471, 0.2174, 0.1577], ["La", 0.7925, 0.021, 0.0363], ["La", 0.6047, 0.8581, 0.2331], ["O", 0.4377, 0.4467, 0.4395], ["O", 0.3552, 0.8482, 0.5207], ["O", 0.1485, 0.6628, 0.0013], ["O", 0.0566, 0.1693, 0.7901], ["La", 0.947, 0.6771, 0.0818], ["La", 0.9755, 0.3876, 0.239], ["O", 0.8273, 0.8487, 0.9289], ["O", 0.1017, 0.274, 0.1157], ["La", 0.3189, 0.7724, 0.9286], ["O", 0.5984, 0.4479, 0.1786], ["La", 0.7809, 0.5161, 0.8029], ["O", 0.2157, 0.0059, 0.6824], ["La", 0.8932, 0.8494, 0.7422], ["La", 0.2527, 0.877, 0.2161], ["O", 0.2559, 0.9481, 0.0301], ["La", 0.0474, 0.0913, 0.1938], ["O", 0.4401, 0.9678, 0.2113], ["La", 0.901, 0.8868, 0.3676], ["La", 0.4259, 0.1136, 0.3405], ["O", 0.0595, 0.5679, 0.2084], ["O", 0.3604, 0.3838, 0.667], ["La", 0.2867, 0.3112, 0.0467], ["O", 0.4462, 0.5697, 0.2478], ["O", 0.7871, 0.8743, 0.5442], ["O", 0.7791, 0.1705, 0.5543], ["O", 0.0577, 0.8433, 0.5028], ["O", 0.643, 0.1584, 0.9675], ["La", 0.413, 0.994, 0.6513], ["O", 0.9641, 0.095, 0.3784], ["O", 0.8766, 0.6938, 0.3176], ["O", 0.2413, 0.7031, 0.3126], ["La", 0.2535, 0.5768, 0.1563], ["La", 0.5224, 0.307, 0.5633], ["Hf", 0.6503, 0.7448, 0.5782], ["O", 0.8163, 0.3318, 0.8887], ["O", 0.3514, 0.163, 0.5259], ["O", 0.0849, 0.8191, 0.7913], ["O", 0.2208, 0.0597, 0.3136], ["La", 0.408, 0.6554, 0.434]]}, "structure_after_r2scan": {"lattice_angstrom": [[11.838, 0.008, -0.216], [0.008, 11.691, 0.044], [-0.216, 0.044, 11.584]], "sites_fractional": [["O", 0.575, 0.1222, 0.6589], ["La", 0.9423, 0.3291, 0.5573], ["O", 0.5838, 0.8798, 0.6462], ["O", 0.7415, 0.6943, 0.72], ["O", 0.038, 0.8855, 0.2081], ["O", 0.8372, 0.4953, 0.1384], ["O", 0.6473, 0.6857, 0.147], ["La", 0.0729, 0.6472, 0.3865], ["La", 0.7565, 0.1758, 0.3482], ["La", 0.2073, 0.7852, 0.6246], ["O", 0.1665, 0.3841, 0.8832], ["O", 0.6155, 0.0271, 0.4268], ["La", 0.1016, 0.5691, 0.8277], ["Hf", 0.4636, 0.3943, 0.2739], ["O", 0.387, 0.7266, 0.1004], ["O", 0.52, 0.6393, 0.6203], ["O", 0.3032, 0.1669, 0.9123], ["La", 0.4538, 0.0575, 0.0137], ["O", 0.4438, 0.9308, 0.8483], ["La", 0.2366, 0.2487, 0.7383], ["La", 0.7304, 0.5667, 0.2932], ["O", 0.5641, 0.2718, 0.3643], ["O", 0.7632, 0.9942, 0.7631], ["O", 0.9838, 0.0773, 0.9896], ["O", 0.7704, 0.9765, 0.236], ["La", 0.1496, 0.0658, 0.491], ["O", 0.1276, 0.2554, 0.5539], ["O", 0.4999, 0.6867, 0.9106], ["La", 0.6193, 0.8343, 0.8689], ["O", 0.6496, 0.3755, 0.7045], ["La", 0.242, 0.4009, 0.4719], ["La", 0.7163, 0.1953, 0.7847], ["La", 0.4528, 0.5318, 0.78], ["O", 0.2821, 0.644, 0.7753], ["O", 0.2898, 0.3878, 0.2633], ["O", 0.8245, 0.3656, 0.382], ["La", 0.6954, 0.3384, 0.0596], ["O", 0.0496, 0.4479, 0.4263], ["Hf", 0.5209, 0.5915, 0.07], ["O", 0.9253, 0.6279, 0.8896], ["O", 0.6166, 0.4981, 0.9449], ["Hf", 0.6978, 0.0117, 0.5852], ["O", 0.3854, 0.4825, 0.022], ["O", 0.6203, 0.7138, 0.4091], ["La", 0.9983, 0.2777, 0.9276], ["O", 0.2306, 0.6, 0.5199], ["La", 0.1296, 0.0066, 0.8694], ["O", 0.6099, 0.9298, 0.0423], ["O", 0.4401, 0.2355, 0.1618], ["O", 0.9484, 0.4468, 0.7131], ["O", 0.8414, 0.2141, 0.1629], ["La", 0.7899, 0.0234, 0.0415], ["La", 0.6054, 0.8597, 0.2357], ["O", 0.4395, 0.447, 0.4395], ["O", 0.3497, 0.8573, 0.5139], ["O", 0.1469, 0.6687, 0.9998], ["O", 0.0567, 0.1759, 0.7791], ["La", 0.945, 0.6897, 0.0821], ["La", 0.9705, 0.389, 0.2382], ["O", 0.8299, 0.842, 0.9585], ["O", 0.0939, 0.2762, 0.1149], ["La", 0.317, 0.7776, 0.9256], ["O", 0.598, 0.4497, 0.1812], ["La", 0.7776, 0.5092, 0.8074], ["O", 0.2211, 0.005, 0.6828], ["La", 0.8892, 0.8241, 0.7733], ["La", 0.2495, 0.8797, 0.2117], ["O", 0.2521, 0.9492, 0.0233], ["La", 0.0412, 0.0917, 0.1904], ["O", 0.4397, 0.9664, 0.2102], ["La", 0.9032, 0.8877, 0.3727], ["La", 0.4288, 0.113, 0.3382], ["O", 0.0608, 0.5649, 0.2037], ["O", 0.3652, 0.3819, 0.6681], ["La", 0.2811, 0.3099, 0.053], ["O", 0.4461, 0.57, 0.2473], ["O", 0.7866, 0.8652, 0.5489], ["O", 0.7906, 0.1557, 0.5597], ["O", 0.0663, 0.8397, 0.4911], ["O", 0.6394, 0.1596, 0.9645], ["La", 0.4175, 0.9959, 0.648], ["O", 0.9717, 0.0922, 0.3788], ["O", 0.8801, 0.6982, 0.3095], ["O", 0.2431, 0.7043, 0.3059], ["La", 0.2527, 0.5774, 0.1518], ["La", 0.5244, 0.3059, 0.566], ["Hf", 0.6486, 0.7424, 0.5799], ["O", 0.813, 0.3304, 0.9017], ["O", 0.3563, 0.1621, 0.5215], ["O", 0.0855, 0.8199, 0.786], ["O", 0.2213, 0.0621, 0.3053], ["La", 0.4088, 0.6571, 0.4314]]}, "run_times": ["r²SCAN and HSE06 on the channel's crystal in our DFT code (8 atoms): 40 s on 16 vCPUs (AMD EPYC).", "melt, quench and vibrations of the glass with PET-MAD, 6 runs (92 atoms): 702 to 2,034 s each on 4 vCPUs (AMD EPYC, Intel Xeon).", "r²SCAN relaxation of the glass in our DFT code, 6 runs (92 atoms): 170 to 773 s each on 16 vCPUs (AMD EPYC, Intel Xeon).", "levels of the glass in our DFT code, once with HSE06 and twice with dielectric-dependent PBE0, 6 runs (92 atoms): 469 to 843 s each on 16 vCPUs (AMD EPYC, Intel Xeon).", "melt and quench of the insulator on the channel with PET-MAD, 10 runs (206 atoms): 368 to 1,151 s each on 16 vCPUs (AMD EPYC, Intel Xeon).", "r²SCAN relaxation of the stack in our DFT code, 10 runs (206 atoms): 172 to 682 s each on 16 vCPUs (AMD EPYC, Intel Xeon)."]}